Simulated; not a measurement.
{"formula": "Na2ZnGe2Se6", "space_group": "I4/mcm", "property": "the gap and the moments in a hybrid functional", "method": {"name": "a hybrid functional, starting from the crystal as relaxed in r²SCAN+rVV10", "program": "dft", "settings": {"hybrid": "B3LYP"}, "run_in": "B3LYP", "as_run": ["The DFT code calculated the crystal as relaxed in r²SCAN+rVV10, with no atom moved, in B3LYP, which has 20% exact exchange at every range, with parameters fitted to molecules."], "in_general": "Bands and any moments are made self-consistent in the hybrid from the ground state's magnetic order, with atoms held and without spin–orbit coupling. The less a crystal screens, the more exact exchange it needs. In our tests against 125 nonmagnetic solids' measured gaps, HSE06 was mostly nearer where PBE0 gave under 5 eV, which averaged 0.5 too wide. PBE0 was nearer above. Beyond 6.5 eV both fell short. The DFT code gives the levels and the moments, and our own scripts find the band edges among them."}, "notes": ["The DFT code calculated the crystal as relaxed in r²SCAN+rVV10, with no atom moved, in B3LYP, which has 20% exact exchange at every range, with parameters fitted to molecules."], "structure": {"cell": {"a": 7.745, "c": 18.72}, "sites": [["Na", "8f", 0, 0, 0.1163], ["Zn", "4b", 0, 0.5, 0.25], ["Ge", "8g", 0, 0.5, 0.0857], ["Se", "8h", 0.164, 0.664, 0], ["Se", "16l", 0.1691, 0.6691, 0.3379]], "relaxed_in": "r²SCAN+rVV10", "starting_structure": "a measured one from the Crystallography Open Database"}, "values": {"band_gap_by_B3LYP_in_eV": 2.54}, "notes_on_the_results": {"notes": ["Band gap (B3LYP): 2.54 eV, indirect, from a point near k = (0.22, 0.22, 0) to the zone-boundary point k = (0, 0, 1). The least direct gap is 2.70 eV, at the zone-boundary point k = (0, 0, 1). r²SCAN+rVV10's own gap is 1.62 eV, and its least direct gap is 1.74 eV. Here k is in the reciprocal axes of the conventional cell."]}, "run_times": {"this_calculation": ["B3LYP single point with band energies (22 atoms, 3×3×3 k-mesh, bands at 7 k-points): 77 s on 16 vCPUs (AMD EPYC)."]}}